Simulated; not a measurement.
{"property": "binding energies and charge levels of a defect pair", "host": "α-Al₂O₃", "formula": "Al2O3", "space_group": "R-3c", "defect": "Mg on a site of Al next to N on a site of O", "symbol": "Mg_Al–N_O", "method": "The defects' values and the gaps are calculated by DFT, and not measured. The main ones are the hybrid HSE06's, with PBE0's and r²SCAN's beside them where those were obtained. The program is the DFT code, a plane-wave PAW code, at 420 eV, with one mean-value k-point in each supercell. In every functional the cell is held at r²SCAN's lattice, and the host's sites and the distances between them are r²SCAN's. At each charge r²SCAN relaxed many starts in the small cell (sites, bonds made or broken, spins and random moves), and the best of those in the main cell. HSE06 then relaxed the best few at the charges that might be stable, with further starts where a carrier might settle on one atom. PBE0, whose gap is wider, relaxed HSE06's lowest states again. Charged cells have Kumagai and Oba's correction (Phys. Rev. B 89, 195205), by our own code, with the static permittivity. Band edges are the perfect crystal's in the same functional, a hybrid's from a coarse mesh plus r²SCAN's change to a fine one, and they aren't shifted to the measured gap. As a check of the size, r²SCAN's lowest structures were relaxed again in the large cell. There is no spin–orbit coupling, dispersion term or vibrational energy. Each run's spin is collinear and fixed. Open shells with no net spin were tried only on dangling bonds in a covalent crystal, or where some moments had turned over by themselves. Holes on separate anions were mostly tried only with parallel spins, so their net spin is undecided.", "known_error": "Against 60 measured levels of pairs, most of them in Si and none a deep one in an oxide, this method's HSE06 missed by 0.09 eV on average and by at most 0.42, so close levels or spins may be in the wrong order, and 14 of the 60 came out metastable or at or beyond a band's edge. Against 18 measured binding energies HSE06 missed by 0.21 eV on average and by at most 0.74, nearly always binding too strongly. Other functionals' values weren't checked against measurements. Levels in wide-gap oxides and nitrides are probably less sure, since they move with the share of exact exchange. The large cell moved about 95% of r²SCAN's levels and bindings by 0.09 eV or less, though it tends to move a layered host's further. Searching 61 defects again, with three times the random moves, found a lower state in HSE06 for 5 of them, by 0.2 to 0.5 eV, and at 7 of 183 stable charges.", "definitions": "The two parts are nearest neighbours of their kinds of site, and an interstitial lies beside its partner or on an atom beside it. A binding energy is the separate parts' energy less the pair's, so it's positive where they attract. At a fixed charge the parts share it in the cheapest way that their counted states allow, which may leave a hole (h⁺) or an electron (e⁻) to the crystal. At a given Fermi level each has its own stable charge, and electrons come and go at that level. A neutral defect is the lowest of its neutral state and its charged ones with their carriers given to the crystal, at the band's edge or self-trapped. Each charge has the lowest sites, shape and spin that were found for it, so a level may join states on unlike sites. Levels are thermodynamic. Stable charges, structures and unlabelled values are HSE06's. A level at or just beyond an edge is of a localised state, and may lie inside the real gap, above all where HSE06's is too narrow. Another functional's values are for the same charges, from its own valence band, and may lie outside its own gap. They're left out where no such state was obtained in it, or its lowest isn't counted. A state isn't counted if a carrier has over 30% of its weight spread on the far half of the atoms, so shallow, hydrogen-like levels are missing, and such a donor or acceptor shows as charged across the gap. Nor is one in which the host breaks down at an extreme charge, by joining its anions with more holes than the parts bring or by further atoms leaving their sites, though most that have a milder charge's shape do count, as do most pairs with v_O at +2. Such states weren't searched in full. A state's energy is its cell's less the perfect cell's, with its electrons exchanged at the valence band's top and no reservoir for its atoms. Its nearest atoms are in Å from its middle. An atom's moment is the spin in its share of the cell, which can be a neighbour's dangling bond's. A small v is a vacancy.", "notes_with_values_in_HSE06_unless_they_name_another_method": ["Some of these results are doubtful; see the notes after them."], "band_gap_eV": {"HSE06": 8.11, "PBE0": 8.86, "r2SCAN": 7.14}, "binding_energies": {"at_fixed_charge": [{"reaction": "Mg_Al(+1) + N_O(+3) → Mg_Al–N_O(+4)", "binding_eV": {"HSE06": 1.87, "PBE0": 1.88}}, {"reaction": "Mg_Al(0) + N_O(+3) → Mg_Al–N_O(+3)", "binding_eV": {"HSE06": 2.05, "PBE0": 2.05, "r2SCAN": 1.67, "r2SCAN_in_the_large_cell": 1.67}}, {"reaction": "Mg_Al(-1) + N_O(+3) → Mg_Al–N_O(+2)", "binding_eV": {"HSE06": 1.73, "PBE0": 1.73, "r2SCAN": 1.74, "r2SCAN_in_the_large_cell": 1.76}}, {"reaction": "Mg_Al(-1) + N_O(+2) → Mg_Al–N_O(+1)", "binding_eV": {"HSE06": 1.18, "PBE0": 1.18, "r2SCAN": 1.16, "r2SCAN_in_the_large_cell": 1.17}}, {"reaction": "Mg_Al(-1) + N_O(+1) → Mg_Al–N_O(0)", "binding_eV": {"HSE06": 0.68, "PBE0": 0.68, "r2SCAN": 0.69, "r2SCAN_in_the_large_cell": 0.68}}, {"reaction": "Mg_Al(-1) + N_O(0) → Mg_Al–N_O(-1)", "binding_eV": {"HSE06": 0.02, "PBE0": 0.02, "r2SCAN": 0.01, "r2SCAN_in_the_large_cell": 0.01}}, {"reaction": "Mg_Al(-1) + N_O(-1) → Mg_Al–N_O(-2)", "binding_eV": {"HSE06": -1.01, "PBE0": -1.01, "r2SCAN": -1.01, "r2SCAN_in_the_large_cell": -1.01}}], "by_fermi_level_in_HSE06": [{"fermi_level": "the valence band's top", "reaction": "Mg_Al(+1) + N_O(+4) + e⁻ → Mg_Al–N_O(+4)", "binding_eV": {"HSE06": 1.68}}, {"fermi_level": "mid-gap", "reaction": "Mg_Al(-1) + N_O(-1) → Mg_Al–N_O(-2)", "binding_eV": {"HSE06": -1.01}}, {"fermi_level": "the conduction band's bottom", "reaction": "Mg_Al(-1) + N_O(-1) → Mg_Al–N_O(-2)", "binding_eV": {"HSE06": -1.01}}], "between_neutral_defects_in_HSE06": {"binding_eV": {"HSE06": 1.26}, "with_their_carriers_in_the_crystal": []}, "further_apart_in_r2SCAN": {"charge": -2, "about": "Some pairings beyond nearest neighbours, on the nearest pair's kinds of site, each relaxed once at its spin, with no search. A negative energy means that it's bound more strongly.", "pairings": [{"sites_apart_Å": 3.22, "energy_above_the_nearest_pair_eV": {"r2SCAN": -0.61}}, {"sites_apart_Å": 3.43, "energy_above_the_nearest_pair_eV": {"r2SCAN": -0.68}}, {"sites_apart_Å": 3.56, "energy_above_the_nearest_pair_eV": {"r2SCAN": -0.65}}, {"sites_apart_Å": 3.86, "energy_above_the_nearest_pair_eV": {"r2SCAN": -0.58}}, {"sites_apart_Å": 4.16, "energy_above_the_nearest_pair_eV": {"r2SCAN": -0.54}}, {"sites_apart_Å": 4.33, "energy_above_the_nearest_pair_eV": {"r2SCAN": -0.61}}]}}, "stable_charges_in_HSE06": [4, 3, 2, 1, 0, -1, -2], "charge_transition_levels": [{"transition": "(+4/+3)", "above_valence_band_eV": {"HSE06": 0.1, "PBE0": 0.48, "r2SCAN": -0.67, "r2SCAN_in_the_large_cell": -0.66}, "below_conduction_band_in_HSE06_eV": 8.0}, {"transition": "(+3/+2)", "above_valence_band_eV": {"HSE06": 1.01, "PBE0": 1.39, "r2SCAN": 0.14, "r2SCAN_in_the_large_cell": 0.11}, "below_conduction_band_in_HSE06_eV": 7.1}, {"transition": "(+2/+1)", "above_valence_band_eV": {"HSE06": 1.51, "PBE0": 1.9, "r2SCAN": 0.51, "r2SCAN_in_the_large_cell": 0.51}, "below_conduction_band_in_HSE06_eV": 6.59}, {"transition": "(+1/0)", "above_valence_band_eV": {"HSE06": 1.61, "PBE0": 2.0, "r2SCAN": 0.57, "r2SCAN_in_the_large_cell": 0.59}, "below_conduction_band_in_HSE06_eV": 6.49}, {"transition": "(0/-1)", "above_valence_band_eV": {"HSE06": 1.92, "PBE0": 2.31, "r2SCAN": 1.21, "r2SCAN_in_the_large_cell": 1.21}, "below_conduction_band_in_HSE06_eV": 6.18}, {"transition": "(-1/-2)", "above_valence_band_eV": {"HSE06": 3.97, "PBE0": 4.36, "r2SCAN": 3.25, "r2SCAN_in_the_large_cell": 3.25}, "below_conduction_band_in_HSE06_eV": 4.14}], "parts_alone": {"Mg_Al": {"stable_charges_in_HSE06": [1, 0, -1], "charge_transition_levels": [{"transition": "(+1/0)", "above_valence_band_eV": {"HSE06": 0.28, "PBE0": 0.66}, "below_conduction_band_in_HSE06_eV": 7.82}, {"transition": "(0/-1)", "above_valence_band_eV": {"HSE06": 0.69, "PBE0": 1.06, "r2SCAN": 0.21, "r2SCAN_in_the_large_cell": 0.2}, "below_conduction_band_in_HSE06_eV": 7.42}]}, "N_O": {"stable_charges_in_HSE06": [4, 3, 2, 1, 0, -1], "charge_transition_levels": [{"transition": "(+4/+3)", "above_valence_band_eV": {"HSE06": 0.18, "PBE0": 0.57, "r2SCAN": -0.63, "r2SCAN_in_the_large_cell": -0.61}, "below_conduction_band_in_HSE06_eV": 7.92}, {"transition": "(+3/+2)", "above_valence_band_eV": {"HSE06": 0.97, "PBE0": 1.35, "r2SCAN": -0.07, "r2SCAN_in_the_large_cell": -0.07}, "below_conduction_band_in_HSE06_eV": 7.14}, {"transition": "(+2/+1)", "above_valence_band_eV": {"HSE06": 1.11, "PBE0": 1.5, "r2SCAN": 0.1, "r2SCAN_in_the_large_cell": 0.1}, "below_conduction_band_in_HSE06_eV": 7.0}, {"transition": "(+1/0)", "above_valence_band_eV": {"HSE06": 1.27, "PBE0": 1.65, "r2SCAN": 0.53, "r2SCAN_in_the_large_cell": 0.54}, "below_conduction_band_in_HSE06_eV": 6.84}, {"transition": "(0/-1)", "above_valence_band_eV": {"HSE06": 2.94, "PBE0": 3.32, "r2SCAN": 2.23, "r2SCAN_in_the_large_cell": 2.23}, "below_conduction_band_in_HSE06_eV": 5.17}]}}, "states": [{"method": "HSE06", "charge": 6, "stable_for_fermi_levels_eV": null, "net_spin_μB": 0, "structure": "One O lies 0.86 Å from a 6-fold site of Al, with 1 N at 1.29 Å, 1 Mg at 2.04 Å, 5 O at 2.16 to 2.72 Å and 1 Al at 2.68 Å. One Mg lies between the sites, with 6 O at 1.92 to 2.09 Å and 2 Al at 2.31 to 2.38 Å. One N lies 0.73 Å from a 6-fold site of Al, with 4 O at 1.29 to 1.42 Å. A 4-fold site of O is empty, 1.04 Å from the O, 1.80 Å from the Mg and 2.10 Å from the N. A 4-fold site of O is empty, 2.02 Å from the O, 3.08 Å from the Mg and 2.50 Å from the N. The two empty sites are 2.87 Å apart. Of the host's other atoms, these have drawn apart: Al–O from 1.86 to 2.55 Å.", "energy_eV": {"HSE06": -1199.823}, "of_which_Kumagai_Oba_correction_eV": 5.712}, {"method": "HSE06", "charge": 5, "stable_for_fermi_levels_eV": null, "net_spin_μB": 1, "structure": "One Mg lies between the sites, with 5 O at 1.89 to 2.10 Å and 1 N at 2.26 Å. One N lies between the sites, with 2 O at 1.23 to 1.26 Å and 1 Mg at 2.26 Å. A 6-fold site of Al is empty, 1.51 Å from the Mg and 1.01 Å from the N. A 4-fold site of O is empty, 1.86 Å from the Mg and 1.65 Å from the N. The two empty sites are 1.86 Å apart. Those two atoms are 2.26 Å apart. Of the host's other atoms, these have drawn apart: Al–O from 1.86 to 2.50 Å. Its largest moments, in μB, are 0.71 on O and 0.25 on O.", "energy_eV": {"HSE06": -1200.414}, "of_which_Kumagai_Oba_correction_eV": 4.024}, {"method": "HSE06", "charge": 4, "stable_for_fermi_levels_eV": [0.0, 0.1], "net_spin_μB": 0, "structure": "One Mg lies between the sites, with 5 O at 1.89 to 2.11 Å and 1 N at 2.24 Å. One N lies between the sites, with 2 O at 1.23 to 1.25 Å and 1 Mg at 2.24 Å. A 6-fold site of Al is empty, 1.51 Å from the Mg and 1.06 Å from the N. A 4-fold site of O is empty, 1.87 Å from the Mg and 1.55 Å from the N. The two empty sites are 1.86 Å apart. Those two atoms are 2.24 Å apart. Of the host's other atoms, these have drawn apart: Al–O from 1.86 to 2.64 Å.", "energy_eV": {"HSE06": -1200.791}, "of_which_Kumagai_Oba_correction_eV": 2.603, "nearest_atoms": ["Mg 0.35 -0.61 1.04", "N -0.31 0.17 -0.95", "O 0.63 0.66 -1.58", "O -1.07 -0.50 -1.69", "O 2.11 -0.61 0.36", "O -0.69 -2.05 0.41", "O 1.04 -1.92 2.47", "O 1.10 0.80 2.37", "O 1.08 -1.77 -1.99", "O -1.25 -0.40 2.40", "Al -2.32 0.82 1.36", "Al 0.36 2.38 1.86", "Al 0.33 2.59 -0.93", "O 1.65 2.19 0.34", "O -1.29 2.30 -1.72", "O -0.45 3.44 0.44", "Al 0.34 -0.52 3.54", "O -1.33 2.08 2.50"], "next_state_found": {"method": "HSE06", "higher_by_eV": {"HSE06": 0.13}, "net_spin_μB": 2, "structure": "One Mg lies between the sites, with 5 O at 1.89 to 2.14 Å and 1 N at 2.13 Å. One N lies 0.97 Å from a 6-fold site of Al, with 2 O at 1.33 to 1.35 Å and 1 Mg at 2.13 Å. A 4-fold site of O is empty, 1.83 Å from the Mg and 1.55 Å from the N. Those two atoms are 2.13 Å apart. Its largest moments, in μB, are 0.78 on O, 0.64 on N, 0.17 on O and 0.11 on O."}}, {"method": "HSE06", "charge": 3, "stable_for_fermi_levels_eV": [0.1, 1.01], "net_spin_μB": 1, "structure": "One Mg lies between the sites, with 5 O at 1.88 to 2.16 Å and 1 N at 2.11 Å. One N lies between the sites, with 2 O at 1.33 to 1.35 Å and 1 Mg at 2.11 Å. A 6-fold site of Al is empty, 1.43 Å from the Mg and 1.01 Å from the N. A 4-fold site of O is empty, 1.84 Å from the Mg and 1.49 Å from the N. The two empty sites are 1.86 Å apart. Those two atoms are 2.11 Å apart. Of the host's other atoms, these have drawn apart: Al–O from 1.86 to 2.42 Å. Its largest moments, in μB, are 0.64 on N, 0.16 on O and 0.10 on O.", "energy_eV": {"HSE06": -1200.686}, "of_which_Kumagai_Oba_correction_eV": 1.448, "nearest_atoms": ["Mg 0.33 -0.62 0.97", "N -0.23 0.20 -0.89", "O 0.70 0.74 -1.68", "O -1.12 -0.41 -1.70", "O 2.12 -0.64 0.38", "O -0.72 -2.08 0.42", "O 1.06 -1.80 -1.95", "O 1.08 0.78 2.37", "O 1.02 -1.94 2.47", "Al -2.33 0.81 1.36", "Al 0.34 2.36 1.83", "O -1.28 -0.42 2.40", "Al 0.30 2.48 -0.99", "O 1.65 2.17 0.35", "O -0.45 3.40 0.41", "Al 0.38 -0.63 -3.23", "Al 0.31 -0.54 3.52", "O -1.35 2.34 -1.76", "O -1.35 2.06 2.49"], "next_state_found": {"method": "HSE06", "higher_by_eV": {"HSE06": 0.21}, "net_spin_μB": 1, "structure": "One Mg lies on a 6-fold site of Al, with 5 O at 1.85 to 2.19 Å and 1 N at 2.21 Å. One N lies between the sites, with 2 O at 1.35 Å and 1 Mg at 2.21 Å. A 4-fold site of O is empty, 2.02 Å from the Mg and 1.35 Å from the N. Those two atoms are 2.21 Å apart. Of the host's other atoms, these have drawn apart: O–Al from 1.97 to 2.73 Å. Its largest moments, in μB, are 0.61 on N, 0.14 on O and 0.13 on O."}}, {"method": "HSE06", "charge": 2, "stable_for_fermi_levels_eV": [1.01, 1.51], "net_spin_μB": 0, "structure": "One Mg lies on a 6-fold site of Al, with 5 O at 1.87 to 2.13 Å and 1 N at 2.13 Å. One N lies between the sites, with 2 O at 1.46 to 1.47 Å, 2 Al at 2.09 to 2.20 Å and 1 Mg at 2.13 Å. A 4-fold site of O is empty, 1.97 Å from the Mg and 1.14 Å from the N. Those two atoms are 2.13 Å apart. Of the host's other atoms, these have drawn apart: O–Al from 1.97 to 2.66 Å.", "energy_eV": {"HSE06": -1199.68}, "of_which_Kumagai_Oba_correction_eV": 0.703, "nearest_atoms": ["Mg 0.48 -1.20 0.22", "N -0.01 0.87 0.34", "O -0.90 1.59 1.24", "O 1.02 0.48 1.30", "O -0.34 -2.67 -0.60", "O 2.20 -0.87 -0.62", "O 1.16 -2.32 1.68", "Al 0.59 1.86 -1.40", "Al -2.04 0.15 0.82", "O -1.06 -1.09 1.69", "Al -2.05 0.34 -2.02", "O -2.57 1.52 -0.58", "O -2.58 -0.92 -0.57", "Al 0.52 1.81 2.58", "O -0.98 1.69 -2.65", "O 2.23 1.67 -0.63", "O -0.27 3.27 -0.59"], "next_state_found": {"method": "HSE06", "higher_by_eV": {"HSE06": 0.14}, "net_spin_μB": 0, "structure": "One Mg lies on a 6-fold site of Al, with 5 O at 1.86 to 2.15 Å and 1 N at 2.27 Å. One N lies between the sites, with 2 O at 1.45 to 1.48 Å, 2 Al at 2.08 to 2.10 Å and 1 Mg at 2.27 Å. A 4-fold site of O is empty, 2.14 Å from the Mg and 1.14 Å from the N. Those two atoms are 2.27 Å apart. Of the host's other atoms, these have drawn apart: O–Al from 1.97 to 2.72 Å."}}, {"method": "HSE06", "charge": 1, "stable_for_fermi_levels_eV": [1.51, 1.61], "net_spin_μB": 1, "structure": "One N lies 0.66 Å from a 4-fold site of O, with 1 O at 1.41 Å, 2 Al at 1.93 to 2.06 Å and 1 Mg at 2.15 Å. One Mg lies on a 6-fold site of Al, with 5 O at 1.85 to 2.22 Å and 1 N at 2.15 Å. Those two atoms are 2.15 Å apart. Of the host's other atoms, these have drawn apart: O–Al from 1.97 to 2.91 Å. Its largest moments, in μB, are 0.73 on N and 0.10 on O.", "energy_eV": {"HSE06": -1198.168}, "of_which_Kumagai_Oba_correction_eV": 0.178, "nearest_atoms": ["N -0.91 -0.31 0.49", "Mg 0.91 0.31 -0.49", "O -0.45 -1.08 -0.60", "O 2.59 0.24 -1.24", "O -0.26 1.60 -1.29", "Al -1.68 -1.41 1.88", "O 1.51 1.37 1.04", "Al -1.67 1.55 -0.02", "O 1.49 -1.17 1.06", "O -2.47 0.28 -1.29", "O -3.30 -1.19 0.97"], "next_state_found": {"method": "HSE06", "higher_by_eV": {"HSE06": 0.09}, "net_spin_μB": 1, "structure": "One Mg lies on a 6-fold site of Al, with 5 O at 1.93 to 2.09 Å and 1 N at 2.18 Å. One N lies 0.71 Å from a 4-fold site of O, with 1 O at 1.43 Å, 2 Al at 1.97 to 1.98 Å and 1 Mg at 2.18 Å. Those two atoms are 2.18 Å apart. Of the host's other atoms, these have drawn apart: O–Al from 1.97 to 2.77 Å. Its largest moments, in μB, are 0.74 on N."}}, {"method": "HSE06", "charge": 0, "stable_for_fermi_levels_eV": [1.61, 1.92], "net_spin_μB": 2, "structure": "One Mg lies on a 6-fold site of Al, with 5 O at 1.90 to 2.13 Å and 1 N at 2.30 Å. One N lies on a 4-fold site of O, with 3 Al at 1.91 to 2.25 Å and 1 Mg at 2.30 Å. Those two atoms are 2.30 Å apart. Its largest moments, in μB, are 1.58 on N.", "energy_eV": {"HSE06": -1196.554}, "of_which_Kumagai_Oba_correction_eV": 0, "nearest_atoms": ["Mg -0.43 -0.76 0.75", "N 0.43 0.76 -0.75", "O -1.39 -2.23 1.48", "Al -0.48 2.13 0.24", "Al 2.12 0.62 -1.67", "O 1.38 -0.84 1.45", "O -1.16 0.88 1.51", "O -1.82 -0.72 -0.78", "O 0.38 -1.98 -0.80", "Al -0.40 -0.84 -2.10", "O 1.29 1.90 -2.90"], "next_state_found": {"method": "HSE06", "higher_by_eV": {"HSE06": 0.17}, "net_spin_μB": 0, "structure": "One Mg lies on a 6-fold site of Al, with 5 O at 1.93 to 2.14 Å and 1 N at 2.34 Å. One N lies 0.44 Å from a 4-fold site of O, with 1 O at 1.60 Å, 3 Al at 1.92 to 1.96 Å and 1 Mg at 2.34 Å. Those two atoms are 2.34 Å apart. Of the host's other atoms, these have drawn apart: O–Al from 1.97 to 2.86 Å."}}, {"method": "HSE06", "charge": -1, "stable_for_fermi_levels_eV": [1.92, 3.97], "net_spin_μB": 1, "structure": "One Mg lies on a 6-fold site of Al, with 5 O at 1.93 to 2.11 Å and 1 N at 2.18 Å. One N lies on a 4-fold site of O, with 3 Al at 1.86 to 1.96 Å and 1 Mg at 2.18 Å. Those two atoms are 2.18 Å apart. Its largest moments, in μB, are 0.83 on N.", "energy_eV": {"HSE06": -1194.632}, "of_which_Kumagai_Oba_correction_eV": 0.163, "nearest_atoms": ["Mg -0.40 -0.68 0.75", "N 0.40 0.68 -0.75", "Al 2.09 0.72 -1.53", "Al -0.36 2.09 0.23", "O -1.36 -2.15 1.55", "O -1.12 0.93 1.57", "Al -0.33 -0.70 -1.93", "O 1.40 -0.78 1.52", "O -1.88 -0.72 -0.71", "O 0.42 -1.98 -0.71"], "next_state_found": {"method": "HSE06", "higher_by_eV": {"HSE06": 0.26}, "net_spin_μB": 1, "structure": "One Mg lies on a 6-fold site of Al, with 5 O at 1.95 to 2.09 Å and 1 N at 2.02 Å. One N lies on a 4-fold site of O, with 3 Al at 1.85 to 1.96 Å and 1 Mg at 2.02 Å. Those two atoms are 2.02 Å apart. Its largest moments, in μB, are 0.81 on N."}}, {"method": "HSE06", "charge": -2, "stable_for_fermi_levels_eV": [3.97, 8.11], "net_spin_μB": 0, "structure": "One Mg lies on a 6-fold site of Al, with 5 O at 1.96 to 2.13 Å and 1 N at 2.03 Å. One N lies on a 4-fold site of O, with 3 Al at 1.78 to 1.85 Å and 1 Mg at 2.03 Å. Those two atoms are 2.03 Å apart.", "energy_eV": {"HSE06": -1190.663}, "of_which_Kumagai_Oba_correction_eV": 0.683, "nearest_atoms": ["Mg -0.36 0.63 0.71", "N 0.36 -0.63 -0.71", "Al -0.37 -2.07 -1.46", "Al 1.93 -0.70 0.14", "Al -0.38 0.60 -1.89", "O 1.40 0.53 1.58", "O -1.41 -0.81 1.57", "O -1.15 2.24 1.55", "O 0.34 2.02 -0.72", "O -1.94 0.66 -0.71"], "next_state_found": {"method": "HSE06", "higher_by_eV": {"HSE06": 0.1}, "net_spin_μB": 0, "structure": "One N lies on a 4-fold site of O, with 3 Al at 1.78 to 1.85 Å and 1 Mg at 1.93 Å. One Mg lies on a 6-fold site of Al, with 1 N at 1.93 Å and 5 O at 1.96 to 2.14 Å. Those two atoms are 1.93 Å apart."}}], "search": {"charges_tried": [-4, -3, -2, -1, 0, 1, 2, 3, 4, 5, 6], "r2SCAN_relaxations_in_the_small_cell": 662, "r2SCAN_relaxations_in_the_main_cell": 87, "HSE06_relaxations": 47}, "host_crystal": {"lattice": "relaxed in r²SCAN", "primitive_cell_Å": ["-4.7587 0.0000 0.0000", "2.3794 -4.1212 0.0000", "-2.3794 1.3737 4.3315"], "atoms_Å": ["Al -4.7587 0.0000 1.9243", "Al 0.0000 -2.7474 2.4072", "Al -2.3794 -1.3737 0.2415", "Al -2.3794 -1.3737 4.0901", "O -3.3008 0.0000 3.2487", "O -1.4579 -2.7474 1.0829", "O -3.1083 -2.8586 3.2487", "O -1.6504 0.1112 1.0829", "O -0.7289 -1.2626 3.2487", "O -4.0298 -1.4849 1.0829"], "static_permittivity_in_r2SCAN_xx_yy_zz": [9.3, 9.3, 11.3], "supercells": {"small": {"atoms": 80, "nearest_image_Å": 9.5}, "main": {"atoms": 190, "nearest_image_Å": 12.7, "matrix": [[-2, -3, -1], [0, 2, -1], [3, 0, -1]], "k_point": [0.23, -0.23, -0.25]}, "large": {"atoms": 380, "nearest_image_Å": 16.1}}}, "notes_on_the_results": {"notes_with_values_in_HSE06_unless_they_name_another_method": ["Mg_Al–N_O(+4) is metastable: in r²SCAN the same atoms are 0.51 eV lower as another defect, which isn't counted and wasn't itself searched. There: One Mg lies between the sites, with 5 O at 1.89 to 2.16 Å and 1 N at 2.17 Å. One N lies 0.74 Å from a 6-fold site of Al, with 3 O at 1.43 to 1.44 Å and 1 Mg at 2.17 Å. A 4-fold site of O is empty, 1.85 Å from the Mg and 2.19 Å from the N. Those two atoms are 2.17 Å apart.", "Mg_Al–N_O(+4) has a charge correction of 2.6 eV, so its energy is less sure.", "Mg_Al–N_O(-2) was, in r²SCAN, 0.66 eV lower with its parts further apart, which isn't counted.", "Mg_Al–N_O(+5) has a state in which atoms of the host have joined or left their sites, which isn't counted, whether the host or a guest holds the further holes. It would lie under the less positive charges for a Fermi level below 0.18 eV.", "N_O(+4) has a charge correction of 2.7 eV, so its energy is less sure.", "N_O(+1) has another spin within 0.1 eV, so its spin is undecided.", "N_O(+5) has a state in which atoms of the host have joined or left their sites, which isn't counted, whether the host or a guest holds the further holes. It would lie under the less positive charges for a Fermi level below 0.24 eV."]}, "run_times": ["search of many r²SCAN relaxations, four at a time, in the small cell, 13 runs (80 atoms): 352 to 1,375 s each on 16 vCPUs (AMD EPYC, Intel Xeon).", "r²SCAN relaxation, in the main cell, 94 runs: 32 to 220 s each on 8 vCPUs (AMD EPYC, Intel Xeon).", "HSE06 band edges, in the primitive cell (10 atoms): 9 s on 32 vCPUs (AMD EPYC).", "r²SCAN band edges, in the primitive cell, 2 runs (10 atoms): 8 to 29 s each on 32 vCPUs (AMD EPYC).", "HSE06 relaxation, in the main cell, 48 runs: 5 to 22 s each on one H100.", "r²SCAN relaxation, in the large cell: 32 s on 32 vCPUs (AMD EPYC).", "r²SCAN relaxation, in the large cell, 7 runs: 6 to 9 s each on one H100.", "PBE0 relaxation, in the main cell, 8 runs: 5 to 9 s each on one H100.", "PBE0 band edges, in the primitive cell (10 atoms): 10 s on 32 vCPUs (AMD EPYC)."]}